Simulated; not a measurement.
{"defect": "interstitial O", "stack": "monoclinic HfO₂(010) between TiN(001) electrodes", "series": ["Interstitial O, in a stack of monoclinic HfO₂(010) between TiN(001) electrodes, by its depth", "Interstitial O at the interface, for monoclinic HfO₂ between electrodes, by the electrode", "Interstitials at interface 2, in a stack of monoclinic HfO₂(010) between TiN(001) electrodes, by the element"], "model": "The clean cell has 288 atoms and an area of 107 Å², with sides of 10.6 and 10.7 Å. It repeats the electrode and the oxide with no vacuum, so it's a shorted capacitor with two interfaces, whose outer planes of metal are 21.5 Å apart. The electrode is 5 atomic planes of rock-salt TiN(001). It's strained by +2.5% and −3.0% in the plane, to fit the oxide, which has r²SCAN's lattice. The oxide has its exact formula, with no further oxygen for the electrode. From interface 1 to 2, its planes of 8 cations have 12, 12, 16, 16, 16, 16, 13 and 11 O atoms before, between and after them. The electrode has drawn O outwards, so that the oxide's outer layers are rebuilt and have O vacancies of their own. The learned potential PET-MAD annealed its faces from 2200 K, with springs that kept the electrode whole and the layers from mixing. r²SCAN took the lowest of 3 such stacks, tried 14 local disturbances on it (none of the last round lowered it by over 0.06 eV), and relaxed its atoms and period. It is one model, and a real interface has many structures. ", "method": "Plane-wave PAW DFT, with waves that fade out about a cutoff of 510 eV and end at 561, a shifted 2×2×1 k-mesh and 0.2 eV of Gaussian smearing, extrapolated to none. The meta-GGA r²SCAN relaxed all the atoms. The screened hybrid HSE06, the meta-GGA LAK and the GGA PBEsol are single points on its structures. Each functional's last run had a search for lower electronic states, and a free spin unless a note says otherwise. A hybrid gives the oxide the widest gap of these, and is the least suited to the metal. The learned potential PET-MAD tried it in 14 voids of this region, and relaxed 30 more starts around the best. r²SCAN relaxed 2 of the resulting forms. Before r²SCAN's lowest form was chosen, another learned potential relaxed 64 distortions of the best so far, and r²SCAN relaxed 1 of the new forms that it gave. The lattice is the clean stack's. Every formation energy includes r²SCAN's step to a 4×4×1 mesh, which is +0.01 eV. The oxide's band edges are its bulk's in the same functional, lined up by the potential at its inner atoms. The cell is neutral, so any charge on the defect comes from the electrodes, whose Fermi level sets it. Every value is for this cell's 9.4 × 10¹³ defects per cm², with no correction to a lone defect. Inside the oxide that density favours smaller charges, lowers a positive defect's levels and raises a negative one's. No value has vibrations or temperature.", "known_errors": "Against 10 measured barriers for electrons, in stacks with stoichiometric interfaces, HSE06 was 1.34 eV off on average (42% of their size), mostly too low. That failed our check, as it did no better between like cases than predicting no change. Against 8 measured barriers for electrons, in stacks with oxidised interfaces, HSE06 was 0.80 eV off on average (25% of their size), mostly too low. That failed our check, as it did no better between like cases than predicting no change. A defect's shift of the barrier had the measured sign in 9 of 9 cases in HSE06, as a median over sites, though 7 of those medians were under 0.1 eV. No formation energy or size of a shift was checked. Where this model's barriers differ from a real gate's, a defect inside the oxide can take another charge there, and its energy differs by about its charge times that. In r²SCAN, doubling the cell's area (at one k-point) lowered the formation energies of charged defects inside the oxide by 0.07 to 0.21 eV in HfO₂ (four cases, averaging 3.5% of their mean size) and by 0.4 to 0.5 eV in SiO₂ (three, 23%). It moved two in amorphous Al₂O₃ by −0.1 and +0.7 eV, the second of which had rebuilt the small cell's glass, and two at an interface by up to 0.06 eV. A harder search, from other random starts, agreed within 0.02 eV in 22 of 23 sampled cases, and lowered one O vacancy in a glass by 1.4 eV (23%). Both used only PET-MAD. Further starts from another learned potential lowered 5 of 50 cases by over 0.1 eV, by a median of 0.4 eV (19%) and up to 4.8, and the method says whether this case had those. No search annealed, so a lower form can still be missed, above all in a glass.", "notes": ["In r²SCAN Hf278 has left its site, 2.7 Å from the electrode's outer plane at interface 2, for a place 2.4 Å away and 2.2 Å from the electrode's outer plane at interface 2. So the values are of the defect together with that rearrangement.", "The barrier's shift is this form's, and not the defect's in general. In r²SCAN another form is 0.10 eV higher, and at this cell's density shifts it by +0.01 eV instead of +0.32.", "The clean oxide has filled states of its own in its gap, 0.6 eV under the Fermi level in r²SCAN."], "conventions": "A formation energy exchanges atoms with O₂ molecules. Edges and peaks count from the Fermi level, and the near atoms' places from the defect, with z rising through the oxide from interface 1 to 2. The barrier runs from the Fermi level to the oxide's conduction edge. The bands' shift fades towards a far electrode because the two are shorted. The barrier's shift follows that of the bands back to the nearer interface, and a positive one raises the electrode's effective work function. A peak is one in the density of Kohn–Sham states on the oxide's atoms near the defect, between −5 and +2.8 eV, and isn't a charge transition level. An orbital of both spins that lay wholly on those atoms would count as two states.", "formation_energy_eV": {"HSE06": -5.79, "LAK": -5.52, "r²SCAN": -5.87, "PBEsol": -5.69}, "shift_of_that_barrier_eV": {"HSE06": 0.33, "LAK": 0.3, "r²SCAN": 0.32, "PBEsol": 0.33}, "agreement_of_the_functionals": {"formation_energy": "the same sign in all, with a spread of 0.35 eV, or 6% of its mean size", "shift_of_the_barrier": "the same sign in all, with a spread of 0.03 eV, or 9% of its mean size"}, "relaxed_structure": {"r²SCAN": {"bonds_angstrom": {"O289": {"Hf278": 2.1, "Hf273": 2.16, "Ti8": 2.16, "Hf277": 2.2}}, "new_bonds_between_host_atoms_angstrom": {"N1–Hf278": 2.18, "Hf253–O281": 2.02, "Hf278–O284": 2.14, "Hf278–O287": 2.2}, "broken_bonds_angstrom": {"N2–Hf278": 3.54, "Ti8–O281": 4.55, "O258–Hf278": 4.27, "O266–Hf278": 3.8, "O270–Hf278": 4.6, "Hf278–O281": 3.71}, "largest_move_of_a_host_atom_angstrom": {"within 5 Å": 2.45, "beyond": 0.17}, "near_atoms_angstrom": {"O289": [0.0, 0.0, 0.0], "Hf278": [-0.02, 2.09, -0.14], "Hf273": [-0.63, -1.82, -0.97], "Ti8": [-0.16, 0.04, 2.16], "Hf277": [2.06, -0.21, -0.74], "O281": [0.73, -0.9, -2.2], "O287": [2.15, 1.78, 0.03], "N4": [1.91, -0.3, 2.06], "O269": [1.61, -2.32, -0.14], "O261": [-0.36, 1.93, -2.18], "N5": [-0.47, -1.99, 2.12], "N1": [0.13, 2.17, 2.03], "O270": [-2.43, -1.82, 0.04], "N2": [-2.25, 0.5, 2.11], "O288": [-1.93, 2.58, 0.11], "O258": [-1.87, -1.0, -2.44], "O265": [2.23, 1.33, -2.34]}}}, "other_minima_without_the_electronic_search": {"r²SCAN": [{"eV_higher": 0.1, "bonded_to": "three Hf and one Ti"}]}, "electrons": {"HSE06": {"oxide_edges_nearest_the_defect_in_the_clean_stack_eV": {"valence": -4.63}, "those_edges_as_the_layer_of_defects_shifts_them_eV": {"valence": -4.46, "conduction": 1.22}, "peaks_that_it_adds_in_that_gap": "none found", "bader_electrons_gained_by_the_electrode": -0.04, "bader_charges": {"O289": -1.4, "Hf278": 2.63, "Hf273": 2.75, "Ti8": 1.93, "Hf277": 2.7}, "their_changes_from_the_clean_stack": {"Hf278": -0.07, "Hf273": 0.65, "Ti8": 0.01, "Hf277": 0.17}, "spin_on_the_near_atoms_muB": 0.0, "shift_of_the_oxide's_bands_eV_by_distance_from_that_interface": {"5 Å": 0.18, "8 Å": 0.25, "11 Å": 0.18, "14 Å": 0.14, "17 Å": 0.08}}, "LAK": {"oxide_edges_nearest_the_defect_in_the_clean_stack_eV": {"valence": -3.91}, "those_edges_as_the_layer_of_defects_shifts_them_eV": {"valence": -3.76, "conduction": 1.04}, "peaks_that_it_adds_in_that_gap": "none found", "bader_electrons_gained_by_the_electrode": -0.04, "bader_charges": {"O289": -1.4, "Hf278": 2.65, "Hf273": 2.75, "Ti8": 1.95, "Hf277": 2.71}, "their_changes_from_the_clean_stack": {"Hf278": -0.05, "Hf273": 0.66, "Ti8": 0.01, "Hf277": 0.16}, "spin_on_the_near_atoms_muB": 0.0, "shift_of_the_oxide's_bands_eV_by_distance_from_that_interface": {"5 Å": 0.16, "8 Å": 0.23, "11 Å": 0.16, "14 Å": 0.13, "17 Å": 0.07}}, "r²SCAN": {"oxide_edges_nearest_the_defect_in_the_clean_stack_eV": {"valence": -3.79}, "those_edges_as_the_layer_of_defects_shifts_them_eV": {"valence": -3.62, "conduction": 0.97}, "peaks_that_it_adds_in_that_gap": "none found", "bader_electrons_gained_by_the_electrode": -0.04, "bader_charges": {"O289": -1.37, "Hf278": 2.59, "Hf273": 2.71, "Ti8": 1.88, "Hf277": 2.65}, "their_changes_from_the_clean_stack": {"Hf278": -0.06, "Hf273": 0.62, "Ti8": 0.01, "Hf277": 0.17}, "spin_on_the_near_atoms_muB": 0.0, "shift_of_the_oxide's_bands_eV_by_distance_from_that_interface": {"5 Å": 0.17, "8 Å": 0.24, "11 Å": 0.18, "14 Å": 0.14, "17 Å": 0.08}}, "PBEsol": {"oxide_edges_nearest_the_defect_in_the_clean_stack_eV": {"valence": -3.37}, "those_edges_as_the_layer_of_defects_shifts_them_eV": {"valence": -3.19}, "peaks_that_it_adds_in_that_gap": "none found", "bader_electrons_gained_by_the_electrode": -0.05, "bader_charges": {"O289": -1.31, "Hf278": 2.47, "Hf273": 2.59, "Ti8": 1.78, "Hf277": 2.54}, "their_changes_from_the_clean_stack": {"Hf278": -0.06, "Hf273": 0.55, "Ti8": 0.01, "Hf277": 0.17}, "spin_on_the_near_atoms_muB": 0.0, "shift_of_the_oxide's_bands_eV_by_distance_from_that_interface": {"5 Å": 0.2, "8 Å": 0.24, "11 Å": 0.18, "14 Å": 0.14, "17 Å": 0.08}}}, "run_times": ["survey of an interstitial's places with the learned potential PET-MAD (289 atoms): 185 s on 16 vCPUs (AMD EPYC).", "search of the defect's forms with the learned potential PET-MAD (289 atoms): 274 s on 16 vCPUs (AMD EPYC).", "relaxation with r²SCAN, 4 runs (288 to 289 atoms): 193 to 522 s each on 16 vCPUs (AMD EPYC).", "single point with r²SCAN, 4 runs (288 to 289 atoms): 371 to 1,365 s each on 32 vCPUs (AMD EPYC).", "relaxations with a learned potential, and not DFT (289 atoms): 16 s on one shared H100.", "single point with HSE06, 2 runs (288 to 289 atoms): 215 to 314 s each on one H200.", "single point with LAK, 2 runs (288 to 289 atoms): 1,003 to 1,421 s each on 32 vCPUs (AMD EPYC, Intel Xeon).", "single point with PBEsol, 2 runs (288 to 289 atoms): 452 to 1,137 s each on 32 vCPUs (AMD EPYC)."]}